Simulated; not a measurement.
{"formula": "BaIrCu2", "space_group": "R-3m", "property": "orbital make-up of the electronic states", "method": {"name": "r²SCAN, with Löwdin's projections of the states", "program": "our DFT code", "known_error": "In our tests on 61 crystals, our DFT code and VASP agreed within 0.05 eV on a centre and 1 point on a share nine times in ten, but another choice of orbitals often changes a share by 10 to 60% of itself, and typically moves a centre by 0.1 eV, or by 0.3 for an early metal's d and 0.7 for a metal's p."}, "notes": ["Our DFT code projects the states on free atoms' orbitals, made orthogonal by Löwdin's method, and our own script averages over energy, so counts and shares are approximate.", "A shell's centre is the mean energy of the middle 80% of its filled states, over all its element's atoms, and its marks are the means around their 10% and 90% points. Its count includes its share of the bonds, so a formally empty shell has one too.", "Energies are from the Fermi level, and states are counted down to −12 eV, or −17 for Ba 5p. A shell may have gaps between its marks, so its centre is a mean and needn't be a level. Weight in a distant band can pull a mark far out, and the centre too.", "Densities of states are of both spins, and are converged to about 5%, except beside narrow peaks and in dips. Those at the Fermi level are averaged over about 0.1 eV, so beside a steep edge they take in its tail.", "The rest of the states lies in shells that aren't named, such as most elements' outer s, or in no orbital, as between the atoms. Most metals' empty p shells aren't projected on, so their neighbours' counts and shares take in part of that weight.", "The empty d shell of Ba is projected on for the shares, and not for the counts.", "The d shell of Ba is wide enough to take in part of the neighbours' states, so its weight at the Fermi level can be too high.", "These states are calculated without spin–orbit coupling, which would split Ba 5p and Ir 5d."], "structure": {"cell": {"a": 4.297, "c": 16.187}, "sites": [["Ba", "3a", 0, 0, 0], ["Ir", "3b", 0, 0, 0.5], ["Cu", "6c", 0, 0, 0.1854]], "relaxed_in": "r²SCAN", "starting_structure": "a calculated one from the Alexandria database"}, "values": {"filled_shells": {"Ba 5p": {"electrons_per_atom": 6.0, "centre_eV": -13.86, "lower_mark_eV": -14.1, "upper_mark_eV": -13.6}, "Ir 5d": {"electrons_per_atom": 8.5, "centre_eV": -2.16, "lower_mark_eV": -4.6, "upper_mark_eV": -0.7}, "Cu 3d": {"electrons_per_atom": 9.7, "centre_eV": -3.13, "lower_mark_eV": -4.4, "upper_mark_eV": -1.8}}, "states_at_the_fermi_level_per_eV_per_atom": 0.48, "mean_states_per_eV_per_atom_in_ranges_from_the_fermi_level": {"−1.5 to 0 eV": 0.86, "−0.3 to 0 eV": 0.56, "0 to 0.3 eV": 0.49, "0 to 1.5 eV": 0.6}, "shares_at_the_fermi_level_percent": {"Ir 5d": 41, "Cu 3d": 23, "Ba 5d": 13, "the rest": 23}, "states_at_the_fermi_level_per_eV_per_atom_of_its_element": {"Ba 5d": 0.25, "Ir 5d": 0.79, "Cu 3d": 0.22}}, "ground_state": {"method": "r²SCAN", "program": "our DFT code", "energy_above_hull_meV_per_atom": 75, "magnetic_order": "none"}, "notes_on_the_results": {"notes": ["Within 1.5 eV of the Fermi level the density of states, per eV and atom and averaged over about 0.1 eV, is highest (2.20) at −0.95 eV. It stays above half of that from −1.08 to −0.83 eV. Within 1.5 eV of the Fermi level it is lowest (0.27) at −0.55 eV."]}, "run_times": {"this_property": ["Our DFT code, r²SCAN single point with density of states, 2 runs (4 atoms, 10×10×10 k-mesh, 18×18×18 k-mesh for the density of states): 13 to 16 s each on 16 vCPUs.", "Of these, the runs added for the analysis of the shells (methods run: r²SCAN) used 3.5 vCPU-minutes.", "Of these, the runs added for the analysis of the Fermi level (methods run: r²SCAN) used 4.3 vCPU-minutes.", "A calculation may also rest on runs that weren't added for it."]}}